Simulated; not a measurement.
{"property": "capture of carriers at a defect's level", "host": "Hf₀.₅Zr₀.₅O₂ in hafnia's polar orthorhombic form, with Hf and Zr in alternate (001) planes", "formula": "HfZrO4", "space_group": "Pc", "defect": "La on a site of Zr next to a vacancy of O", "symbol": "La_Zr–v_O", "level": "(-2/-3)", "lies_on": "site 1 of O's 4 kinds (1 Hf and 2 Zr at a mean 2.11 Å in the crystal)", "series": ["Capture at the levels of La_Zr–v_O in Hf₀.₅Zr₀.₅O₂ in hafnia's polar orthorhombic form, with Hf and Zr in alternate (001) planes", "Capture at the (-2/-3) level of La_Zr in Hf₀.₅Zr₀.₅O₂ in hafnia's polar orthorhombic form, with Hf and Zr in alternate (001) planes, alone and with a neighbouring defect", "Capture at the (-2/-3) level of v_O in Hf₀.₅Zr₀.₅O₂ in hafnia's polar orthorhombic form, with Hf and Zr in alternate (001) planes, alone and with a neighbouring defect"], "method": "Every value is calculated by DFT, and not measured, in our plane-wave PAW DFT code. Each is under its method's name: the screened hybrid HSE06; DD-r²SCAN, which is r²SCAN with a share of 1/ε∞ = 0.205 of unscreened exact exchange; the middle-range hybrid HISS; or plain r²SCAN, whose gap is too narrow. The cell has 144 sites, on r²SCAN's lattice, with one mean-value k-point and smooth cutoffs centred on 510 eV (HSE06 and HISS) and 540 eV (DD-r²SCAN and r²SCAN). Each charge's start came from a search of many sites, shapes and spins in r²SCAN and HSE06, on an earlier build. HSE06 relaxed those starts. To find two states that a downhill path joins, one charge's structure is then given the other charge and relaxed. Each method relaxed both states at those spins, and followed each along the line through the minima, with closed shells kept unpolarised. Lower electronic states were searched for at both minima's structures, and not at the other points. The points take a looser SCF tolerance than the default, which moved a test's energy by under 0.2 meV. Where the carrier leaves its orbital on the defect, the difference of the two curves is extended as a straight line. Levels have Kumagai and Oba's correction (Phys. Rev. B 89, 195205), and count from that method's own band edges. The ions beyond the cell are added, as a second vibration that a point charge displaces, to the relaxation energies, Huang–Rhys factors, light, barriers and cross-sections. Cross-sections follow Alkauskas, Yan and Van de Walle (Phys. Rev. B 90, 075202), on each method's anharmonic curves. All take HSE06's electron–phonon coupling with the bands within 26 meV of the edge, uncorrected for the cell's charge, and a point charge's Sommerfeld factor at HSE06's harmonic mean mass. That analysis is by our own code. There is no spin–orbit coupling, dispersion term, vibrational entropy or narrowing of the gap by vibrations.", "lab_check": {"result": "This kind missed most of the marks that were set before it was compared with measurements. Only its levels passed. The figures are HSE06's, mostly for Si, Ge and GaN, and no gate oxide or silicon nitride was checked.", "levels": "Passed in HSE06 and DD-r²SCAN, and missed in the other two. 55 of 57 were found, and missed by 0.13 eV on average (10% of the gap), and by up to 0.67. DD-r²SCAN's missed by 0.13, HISS's by 0.18 and r²SCAN's by 0.28. Differences within a host missed by 0.14 eV, which is 90% of their mean size, though those over 0.2 eV had the right sign in 93% of pairs. The only three in oxides (Ga₂O₃ and ZnO) were all about 0.4 eV too shallow (34 to 71% of their depth). HSE06's gaps of GaN and AlN are 8% too narrow, and the other hybrids' 5 to 16% too wide. Oxides' gaps may be further off.", "relaxation_energies": "Missed. 20 were too large by 0.17 eV on average (53% of the measured mean), as an offset and not a factor, and the other hybrids' were larger still. In GaN about 0.07 eV of that comes from how the measured ones are defined. Changes within a host were good to 28%, and those over 0.1 eV had the right sign in 96% of pairs. Ten phonon energies were 37% too low, largely as they leave out the ions beyond the cell.", "light": "Missed. All 16 energies were too low, by 0.45 eV on average (17%; DD-r²SCAN's missed by 12% and HISS's by 11%) and by up to 1.3 in ZnO, though changes over 0.2 eV within a host all had the right sign. Ten widths in GaN were within 11% on average, but their order was unreliable.", "cross_sections": "Missed badly. 30 of 44 got a value. The 16 that release under three times their relaxation energy were off by a median factor of 10, and by up to 10⁵. The other 14 were off by a median factor of about 6,000, and by up to 10¹⁰ or more, nearly all too low, as were all 7 at attractive centres.", "barriers": "Missed. The cross-sections' own had a value for only 11, which missed by 0.02 eV on average, or as much as their size. Of the 16 classical barriers on the curves, 8 were under 0.1 eV, and the rest were 0.12 to 2.3 eV. So a high barrier or a small cross-section here doesn't show that the real capture is slow."}, "known_error": "A random sample, of 69 levels of 25 defects, was repeated in HSE06 in a cell about twice as large, at one k-point. In gaps over 2 eV the levels moved by 0.3% of the gap on average, the relaxation energies by 1.5% of their mean and the barriers by 5% of theirs. In narrower gaps those were 1.3%, 7% and 27%, the last mostly in a few cases. Cross-sections typically moved under twofold, but at worst by over 10⁵ (in Ge). By the later, fuller set of those repeats, about one in nine distances between the minima, and one in seven Huang–Rhys factors, moved by 10% or more. Searching 26 crossings in all coordinates changed their barriers by about 20% of their mean, and lowered 5 by over 0.1 eV. In a small cell, VASP's HSE06 repeated 172 sums of the two relaxation energies to 0.3% of their mean in the wider gaps, and to 0.5% in the narrower. In one more it ended in another electronic state, and was 55% higher. A barrier that rests on an extended curve is rough. Searching 61 defects again, with three times the random moves, found a lower state at 7 of their 183 stable charges (4%).", "definitions": "Q is the mass-weighted distance along the straight line from the higher charge's minimum (x = 0) to the lower's (x = 1). A charge's relaxation energy is its energy at the other's structure above its own minimum. Its phonon energy is from the cell's curvature along Q about that minimum, and its Huang–Rhys factor counts the phonons in its relaxation. A barrier on the curves is the least classical energy at which the two states meet, with the carrier at its band's edge. Tunnelling or a crossing off the line can make a real activation energy far lower, and a repulsive centre's field adds to it. Marcus's is (released − λ)²/4λ, for the mean relaxation energy λ, where the two are within twofold. A capture is inverted if it releases more than the final charge's relaxation energy. Light's energies are vertical ones, between the level and that band's edge. They're given where they lie in the gap and both charges keep the carrier on the defect, and don't show that it glows. A width is at half height, for a Gaussian. It takes one vibration along the line for all those in the cell, and so is narrower than they would give wherever soft and stiff ones both take part. A cross-section is for direct capture by many phonons alone, into one final structure, and is the coefficient over √(3kT/m), with the density-of-states mass. It leaves out capture through excited or hydrogen-like states, other vibrations, Auger capture and light, so a real one can be far larger. The carrier is taken to be in its band, though many oxides trap holes by themselves. A host's atom between the sites, with an empty site beside it, has sometimes just swung aside by about 1 Å, with its bonds whole. A small v is a vacancy.", "notes_with_values_in_HSE06_unless_they_name_another_method": ["In this host HSE06 traps a hole with no defect, about 0.35 eV from its band's edge. So a defect binds one only by as much as its level is deeper than that.", "Some of these results are doubtful; see the notes after them."], "band_gap_eV": {"HSE06": 5.62, "DD-r²SCAN": 6.33, "HISS": 6.49, "r²SCAN": 4.47}, "level_above_valence_band_eV": {"HSE06": 5.18, "DD-r²SCAN": 5.65, "HISS": 5.96, "r²SCAN": 4.39}, "distance_between_the_minima_u½Å": {"HSE06": 2.76, "DD-r²SCAN": 2.73, "HISS": 2.65, "r²SCAN": 2.84}, "longest_move_of_an_atom_Å": {"HSE06": 0.19, "DD-r²SCAN": 0.18, "HISS": 0.16, "r²SCAN": 0.21}, "part_of_each_relaxation_energy_from_ions_beyond_the_cell_eV": 0.29, "states": [{"charge": -2, "net_spin_μB": 1, "structure_in_HSE06": "One La lies on a 7-fold site of Zr, with 7 O at 2.32 to 2.87 Å. A 3-fold site of O is empty, 1.78 Å from the La.", "relaxation_energy_eV": {"HSE06": 0.81, "DD-r²SCAN": 0.83, "HISS": 0.86, "r²SCAN": 0.75}, "phonon_energy_meV": {"HSE06": 24, "DD-r²SCAN": 24, "HISS": 26, "r²SCAN": 22}, "Huang_Rhys_factor": {"HSE06": 26.0, "DD-r²SCAN": 26.0, "HISS": 26.0, "r²SCAN": 25.0}}, {"charge": -3, "net_spin_μB": 0, "structure_in_HSE06": "One La lies 0.30 Å from a 7-fold site of Zr, with 7 O at 2.33 to 2.86 Å. A 3-fold site of O is empty, 1.76 Å from the La.", "relaxation_energy_eV": {"HSE06": 0.73, "DD-r²SCAN": 0.75, "HISS": 0.79, "r²SCAN": 0.62}, "phonon_energy_meV": {"HSE06": 24, "DD-r²SCAN": 24, "HISS": 26, "r²SCAN": 21}, "Huang_Rhys_factor": {"HSE06": 22.0, "DD-r²SCAN": 22.0, "HISS": 23.0, "r²SCAN": 19.0}}], "electron_capture": {"reaction": "La_Zr–v_O(-2) + e⁻ → La_Zr–v_O(-3)", "centre": "repulsive", "energy_released_eV": {"HSE06": 0.44, "DD-r²SCAN": 0.68, "HISS": 0.54, "r²SCAN": 0.08}, "barrier_on_the_curves_eV": {"HSE06": 0.03, "DD-r²SCAN": 0.0, "HISS": 0.02}, "Marcus's_barrier_eV": {"HSE06": 0.04, "DD-r²SCAN": 0.0, "HISS": 0.02, "r²SCAN": 0.14}, "absorbed_light_that_frees_the_carrier_eV": {"HSE06": 1.25, "DD-r²SCAN": 1.51, "HISS": 1.4, "r²SCAN": 0.83}, "direct_multiphonon_cross_section_at_300_K_cm²": {"HSE06": 4.3e-19, "DD-r²SCAN": 1.4e-18, "HISS": 5.4e-19, "r²SCAN": 6.7e-21}, "its_range_among_the_hybrids_in_decades": 0.5, "in_HSE06": {"coupling_eV_per_u½Å": 0.012, "coupling_taken_at": "La_Zr–v_O(-3)", "Sommerfeld_factor_at_300_K": 0.0004, "coefficient_at_300_K_cm³_per_s": 3.8e-12, "cross_section_cm²": {"150 K": 3.8e-20, "450 K": 1.3e-18}, "its_activation_energy_near_300_K_eV": 0.08}}, "hole_capture": {"reaction": "La_Zr–v_O(-3) + h⁺ → La_Zr–v_O(-2)", "centre": "attractive", "energy_released_eV": {"HSE06": 5.18, "DD-r²SCAN": 5.65, "HISS": 5.96, "r²SCAN": 4.39}, "barrier_rests_on_an_extended_curve_in": "r²SCAN", "barrier_on_the_curves_eV": {"HSE06": "over 2.5", "DD-r²SCAN": "over 2.5", "HISS": "over 2.5", "r²SCAN": "over 2.5"}, "Marcus's_barrier_eV": {"HSE06": "over 2.5", "DD-r²SCAN": "over 2.5", "HISS": "over 2.5", "r²SCAN": "over 2.5"}, "emitted_light_eV": {"HSE06": 4.37, "DD-r²SCAN": 4.82, "HISS": 5.1, "r²SCAN": 3.63}, "its_width_at_0_K_eV": {"HSE06": 0.45, "DD-r²SCAN": 0.46, "HISS": 0.47, "r²SCAN": 0.44}, "doubts_on_the_cross_section": "In HSE06 the capture releases over three times its relaxation energy, where one vibration gives far too little, and other routes usually take over. An attractive centre often captures much faster through its hydrogen-like states.", "direct_multiphonon_cross_section_at_300_K_cm²": {"HSE06": "under 1e-24", "DD-r²SCAN": "under 1e-24", "HISS": "under 1e-24", "r²SCAN": "under 1e-24"}, "in_HSE06": {"coupling_eV_per_u½Å": 0.011, "coupling_taken_at": "La_Zr–v_O(-2)", "Sommerfeld_factor_at_300_K": 27.0}}, "agreement_between_methods": {"the_level_lies": {"in the gap's upper half": "HSE06, DD-r²SCAN, HISS and r²SCAN"}, "the_lower_barrier_on_the_curves_is": {"the electron's": "HSE06, DD-r²SCAN, HISS and r²SCAN"}, "the_electron's_capture_is": {"not inverted": "HSE06, DD-r²SCAN, HISS and r²SCAN"}, "the_hole's_capture_is": {"inverted": "HSE06, DD-r²SCAN, HISS and r²SCAN"}, "range_of_λ_among_the_hybrids_as_percent_of_its_mean": 7}, "atoms_in_HSE06": {"orbital_that_takes_the_carrier": "By Löwdin's projections at x = 0.5 and one k-point, which can make like atoms differ, it has 28% on Zr1 (mostly d), 11% on La1 (mostly d), 11% on Zr2 (mostly d), 10% on Hf3 (mostly d), 8% on Hf1 (mostly d) and 6% on Hf2 (mostly d), and 5% on the half of the atoms that is furthest from the defect.", "bonds_and_near_distances_that_change_most_Å_from_-2_to_-3": ["O10–Zr3 3.118 → 2.914", "O12–Hf1 2.367 → 2.544", "Hf1–Zr1 3.294 → 3.170", "O15–Hf2 2.174 → 2.263", "Hf1–La1 3.564 → 3.477", "O11–Hf2 2.310 → 2.395", "Zr1–La1 3.439 → 3.380", "Zr2–O13 2.072 → 2.123", "Zr2–O14 2.202 → 2.251"], "shortest_distances_between_a_vacancy's_neighbours_Å": ["Hf–Zr 3.29 → 3.17 (3.42 in the perfect crystal)", "Zr–La 3.44 → 3.38 (3.76 in the perfect crystal)", "Hf–La 3.56 → 3.48 (3.72 in the perfect crystal)"], "columns": "atom | place at x = 0, in Å from the defect's middle | move to x = 1, in Å | moments at x = 0 and 1, in μB | Bader charges likewise", "nearest_atoms": ["La1 | -0.34 0.74 0.36 | 0.01 -0.02 0.01 | 0.09 0.00 | 1.98 1.95", "Zr1 | 2.03 -1.75 0.33 | -0.05 0.01 0.01 | 0.31 0.00 | 2.09 1.90", "Hf1 | -0.09 -1.73 -2.19 | 0.07 0.05 0.07 | 0.04 0.00 | 2.06 1.89", "O1 | 0.99 2.08 1.72 | 0.00 0.00 0.00 | 0.00 0.00 | -1.38 -1.38", "O2 | -2.39 -0.11 -0.44 | -0.01 0.01 0.01 | 0.00 0.00 | -1.36 -1.36", "O3 | -1.15 -0.10 2.43 | 0.00 0.00 0.01 | 0.01 0.00 | -1.37 -1.37", "O4 | 1.19 2.11 -0.97 | 0.00 0.00 0.01 | 0.01 0.00 | -1.39 -1.39", "O5 | -1.63 2.40 -0.97 | 0.00 0.00 0.00 | 0.00 0.00 | -1.39 -1.40", "O6 | -1.79 2.36 1.70 | 0.00 0.00 -0.01 | 0.00 0.00 | -1.38 -1.38", "O7 | 1.06 -3.16 -0.96 | 0.00 -0.04 0.00 | 0.02 0.00 | -1.42 -1.43", "O8 | 2.94 0.01 -0.32 | 0.04 0.01 0.06 | 0.03 0.00 | -1.41 -1.40", "O9 | 1.49 -0.64 2.09 | 0.01 0.00 0.02 | 0.02 0.00 | -1.42 -1.42", "O10 | 1.57 -0.71 -3.04 | -0.06 0.08 -0.16 | 0.03 0.00 | -1.41 -1.40", "Hf2 | 2.44 0.92 -2.14 | -0.04 -0.08 0.07 | 0.06 0.00 | 2.72 2.64", "Hf3 | -0.16 -1.77 2.88 | 0.01 -0.01 -0.04 | 0.11 0.00 | 2.68 2.62", "Zr2 | -0.51 -4.01 0.35 | 0.01 0.07 0.00 | 0.08 0.00 | 2.68 2.60", "O11 | 0.85 1.97 -3.44 | -0.03 0.04 0.00 | 0.00 0.00 | -1.39 -1.38", "O12 | -1.78 -2.75 -3.49 | -0.04 -0.04 -0.04 | 0.00 0.00 | -1.39 -1.38", "Zr3 | -0.48 0.95 -4.70 | 0.03 -0.02 0.02 | 0.00 0.00 | 2.73 2.73", "O13 | 0.34 -5.77 -0.34 | 0.01 0.01 0.00 | 0.00 0.00 | -1.38 -1.38", "O14 | -1.08 -5.10 2.18 | 0.00 0.00 0.01 | 0.00 0.00 | -1.39 -1.39", "O15 | 3.48 2.32 -3.44 | -0.01 -0.01 0.01 | 0.00 0.00 | -1.40 -1.40"]}, "curves_in_HSE06": {"columns": "x | Q in u½Å | the cell's energy in eV above its own minimum, of La_Zr–v_O(-2) | of La_Zr–v_O(-3). Brackets mark a point that the curve leaves out, as one charge's electrons are changing their state there or before it, and a dash one that wasn't obtained.", "points": ["-2.70 | -7.44 | (3.335) | –", "-1.69 | -4.66 | (1.138) | –", "-1.08 | -2.98 | 0.591 | (1.380)", "-0.52 | -1.43 | 0.138 | (0.916)", "0.00 | 0.00 | 0.000 | 0.441", "0.25 | 0.69 | 0.032 | 0.258", "0.50 | 1.38 | 0.130 | 0.119", "0.75 | 2.07 | 0.295 | 0.031", "1.00 | 2.76 | 0.528 | 0.000", "1.54 | 4.23 | 1.273 | 0.157", "2.04 | 5.62 | 2.287 | 0.618", "2.54 | 6.99 | 3.616 | 1.413", "3.05 | 8.40 | 5.335 | 2.610"]}, "host_crystal": {"primitive_cell_Å": ["0.0000 5.0511 0.0000", "-0.0077 0.0000 5.0781", "5.2654 0.0000 -0.0080"], "supercell_matrix": [[-2, 1, -1], [1, -2, -1], [-1, -2, 1]], "nearest_image_Å": 12.5, "means_over_directions_in_r²SCAN": {"optical_permittivity": 4.88, "static_permittivity": 23.6, "mean_longitudinal_optical_phonon_meV": 83}, "masses_of_one_band_and_valley_in_HSE06": {"electron": {"density_of_states": 1.8, "harmonic_mean": 1.8}, "hole": {"density_of_states": 2.5, "harmonic_mean": 1.7}}}, "notes_on_the_results": {"notes_with_values_in_HSE06_unless_they_name_another_method": ["La_Zr–v_O(-2) is never the lowest charge (a negative U), by at least 0.04 eV: -1 and -3 are equal at 5.22 eV from the valence band's edge."]}, "run_times": ["HSE06 relaxation and search for lower electronic states in our DFT code, 3 runs (143 atoms): 35 to 43 s each on one H100.", "HSE06 in our DFT code: both charges' relaxations, the points of both curves, and the searches for lower electronic states (143 atoms): 240 s on one H100.", "HSE06 relaxation of the perfect supercell, and band edges in the primitive cell, in our DFT code (144 atoms): 24 s on one H200.", "HSE06 electron–phonon couplings with the band edges in our DFT code (143 atoms): 150 s on one H100.", "DD-r²SCAN in our DFT code: both charges' relaxations, the points of both curves, and the searches for lower electronic states (143 atoms): 305 s on one H100.", "DD-r²SCAN relaxation of the perfect supercell, and band edges in the primitive cell, in our DFT code (144 atoms): 24 s on one H200.", "HISS in our DFT code: both charges' relaxations, the points of both curves, and the searches for lower electronic states (143 atoms): 505 s on one H100.", "HISS relaxation of the perfect supercell, and band edges in the primitive cell, in our DFT code (144 atoms): 34 s on one H200.", "r²SCAN in our DFT code: both charges' relaxations, the points of both curves, and the searches for lower electronic states (143 atoms): 1,675 s on 32 vCPUs (AMD EPYC 9755).", "r²SCAN relaxation of the perfect supercell, and band edges in the primitive cell, in our DFT code (144 atoms): 17 s on 32 vCPUs (AMD EPYC)."]}